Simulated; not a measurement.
{"formula": "Sr2Zn2Ga3", "space_group": "C2/m", "property": "Bader charges", "method": {"name": "r²SCAN, with Bader's analysis of the density", "program": "our DFT code", "known_error": "In our tests on over 100 crystals, our DFT code's and VASP's mean charges of an element differed by 0.01 e in the median, and by about 0.3 e at most, in perchlorates, where our DFT code's match a calculation with all the electrons."}, "notes": ["Sites are numbered by element in the order of the structure's list, and are given only where an element's atoms differ by 0.05 e or more.", "A Bader charge is not an oxidation state: in a salt it's usually smaller, and in an alloy it also counts how the atoms share the space.", "Our own script averages the atoms' charges, and gives any maximum of the density on a bond between two like atoms of a non-metal or metalloid to those atoms.", "Electrons between the atoms, as in an electride, count as an atom's unless the density has a maximum there."], "structure": {"cell": {"a": 11.922, "b": 4.265, "c": 6.793, "beta": 99.57}, "sites": [["Sr", "4i", 0.3296, 0, 0.2766], ["Zn", "4i", 0.4017, 0, 0.8113], ["Ga", "2a", 0, 0, 0], ["Ga", "4i", 0.0691, 0, 0.3769]], "relaxed_in": "r²SCAN", "starting_structure": "a calculated one from the Alexandria database"}, "values": {"mean_charges_e": {"Sr": 1.35, "Zn": -0.49, "Ga": -0.58}, "charges_of_unlike_sites_e": {"Ga1": -0.49, "Ga2": -0.62}, "mean_basin_volumes_Å3": {"Sr": 21.6, "Zn": 25.3, "Ga": 25.5}}, "ground_state": {"method": "r²SCAN", "program": "our DFT code", "energy_above_hull_meV_per_atom": 118, "magnetic_order": "none"}, "run_times": {"this_property": ["Our DFT code, r²SCAN single point with Bader charges (7 atoms, 576 k-points): 14 s on 16 vCPUs (Intel Xeon)."]}}